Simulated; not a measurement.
{"stack_from_the_bottom_up": "CoSi(001) | 4 atomic planes of Ru(0001) | CoSi(001)", "subject": "The electrical resistance and the adhesion of a thin crystalline layer between two conductors, as at the floor of a via in a chip's wiring.", "series": ["Conductors on both sides of 4 atomic planes of Ru(0001) (what changes is the conductor, and with it the match of the lattices)", "Liners between two crystals of CoSi(001) (what changes is the liner, which is one sheet, a film of about 1 nm, or a few such films)"], "method": {"structure": "Plane-wave PAW r²SCAN in our DFT code, at 0 K, with a smooth cutoff centred on 510 eV and no spin–orbit coupling. The slab has 260 atoms and 96 Å², with vacuum beyond it and a dipole correction. Its crystals share one plane lattice, at which each bulk was relaxed along the normal. Each lead's outer planes keep that bulk's spacing, and the upper ones move as one block. The rest was relaxed with 10 k-points in the plane and 0.2 eV of Gaussian smearing, with spin. The candidate forms were ranked without spin, and only the lowest few were tried with it.", "search": "The learned potentials PET-MAD-XS and PET-MAD proposed forms, in 405 relaxations and short anneals. Those varied each crystal's translation and twin, and the number of each lead's atoms at its face (by whole formula units), which come from or go to its bulk. 2 of 2 independent searches ended within 0.01 J/m² of PET-MAD's lowest. r²SCAN relaxed 5 forms, and the lowest that kept both leads' crystals whole is given. The faces, their terminations and orientation, and the repeat were chosen, and not searched. The interfaces were kept sharp, so mixing and reaction weren't tried.", "resistance": "Landauer transmission at zero bias between two semi-infinite perfect crystals, from plane-wave PAW DFT in our DFT code, in r²SCAN, PBEsol and LDA, all on one structure. The junction's potential comes from a slab of 480 atoms, with about 15 Å or more of each crystal, k-points that span 38 Å or more, Fermi–Dirac occupations at 300 K and no search for lower electronic states. Each crystal's potential comes from a bulk run of its own. The plane waves fade out smoothly around 510 eV in r²SCAN, 390 eV in PBEsol and 510 eV in LDA. The conductance per area, G, is averaged over the electrons' energies at 300 K, with the atoms at rest, and is summed over 674 inequivalent k-points in r²SCAN, which the program refined. With G₁ and G₂ the perfect crystals' ballistic conductances, the specific resistance is 1/G − (1/G₁ + 1/G₂)/2, a formula that takes the arriving electrons' directions to be randomised. G is both spins' sum, as if they mixed freely in the crystals. 1 fΩ m² is 10⁻¹⁵ Ω m².", "adhesion": "The work of adhesion parts two materials. A bare lead is left with a perfect, pure face, for which any atoms come from or go to its bulk, and a film stays on its other side. Each half keeps the stack's plane lattice, and was shaken and relaxed by r²SCAN, with no search for reconstructions. The energies are single points with 20 k-points and 0.15 eV of smearing, extrapolated to none, each with a search for lower electronic states, which tries other magnetic orders in r²SCAN only. PBEsol and RPBE use r²SCAN's structures, scaled evenly to their own mean volume of the two leads."}, "checks_and_errors": {"resistance": "This method missed its lab check. On sharp joins of 27 pairs of elemental metals, the main method differed from the resistances measured in cold, mostly sputtered multilayers by a factor of 1.8 on average, with 16 too high, and several off by over threefold. A magnet counted by a quarter of the sum of its two spins' resistances. Without the 4 pairs that mix most in those samples the mean factor was 1.6. Where two pairs' measurements differ by over 75%, it ordered them rightly 83% of the time. Through a layer of h-BN it was many orders of magnitude under the one measurement, whose transferred sheet may not have been in clean contact. We found no usable measurement for a conducting liner, a residue or a compound's join. As a second code, SIESTA with TBtrans repeated 88 of our smaller junctions in PBEsol, on the same structures and by the same formula. Of those, 53 had a liner or residue, and 81 were drawn at random. It gave no result on 2 more. It hadn't finished 2 more. Our DFT code's whole resistance differed from SIESTA's by a median 1.9%, and by at most 17%.", "adhesion": "Works of adhesion missed our lab check, on 12 similar pairs, nearly all with Cu. Clean cells at 0 K differed from the measurements, most of which were made hot, by 99% of their size on average (10 too high).", "our_tests_of_these_stacks": "In 12 stacks, longer leads with refined k-points moved the resistance by under 4%, but by 9% through graphene. In eight, denser k-points moved the work by under 1%. Relaxing 4 Å more of each lead moved the work by up to 3%, and the resistance by up to 4% in six joins and by 5, 9 and 21% through three crystalline films. In 11 such stacks drawn at random, a search of twice the effort from another seed found a form over 0.01 J/m² lower once, by 0.08 J/m². The match matters more: Mo(001) | TiN(001) | Mo(001) had about three times the resistance and twice the adhesion with Mo[100] along TiN[110], atom for atom, as with their cube axes aligned, at 8:9 cells. ", "limits": "The film has no vacancies or grain boundaries, and its atoms are at rest, so it lacks a real film's own resistivity, and its resistance needn't rise with its thickness. A real liner is often amorphous, off its formula or oxidised. A small repeat has no widely spaced misfit dislocations, and fixes the crystals' orientation and strain."}, "layers_in_r²SCAN": {"lower CoSi": {"crystal": "B20", "surface_cells": 5, "principal_strains_in_the_plane_percent": [0.5, -0.8], "strain_along_the_normal_percent": 0.1}, "Ru": {"crystal": "hcp", "surface_cells": 15, "principal_strains_in_the_plane_percent": [1.7, -0.9], "height_from_its_lowest_atom_to_its_highest_A": 7.05, "mean_and_largest_distance_of_an_atom_from_its_crystal's_site_A": [0.1, 0.37], "least_angle_between_its_closest_rows_and_those_of_the_crystal_below_deg": 3}, "upper CoSi": {"crystal": "B20", "surface_cells": 5, "principal_strains_in_the_plane_percent": [0.5, -0.8], "strain_along_the_normal_percent": 0.1, "least_angle_between_its_closest_rows_and_those_of_the_crystal_below_deg": 3}, "atoms_added_to_the_lower_and_the_upper_lead's_perfect_face": [0, 0]}, "resistance": {"by_method": {"r²SCAN": {"specific_resistance_fOhm_m2": 49.9, "conductance_per_fOhm_m2": 0.01533, "perfect_crystal's_ballistic_conductance_per_fOhm_m2": 0.0654, "percent_of_channels_reflected": 76.5, "specific_resistance_by_spin_fOhm_m2": {"up": 95.5, "down": 112}, "program's_estimate_of_the_k_sum's_error_in_the_conductance_percent": 1.0}, "PBEsol": {"specific_resistance_fOhm_m2": 32.3, "conductance_per_fOhm_m2": 0.02186, "perfect_crystal's_ballistic_conductance_per_fOhm_m2": 0.0745, "percent_of_channels_reflected": 70.6, "specific_resistance_by_spin_fOhm_m2": {"up": 60.5, "down": 60.4}, "program's_estimate_of_the_k_sum's_error_in_the_conductance_percent": 1.0}, "LDA": {"specific_resistance_fOhm_m2": 31.1, "conductance_per_fOhm_m2": 0.02274, "perfect_crystal's_ballistic_conductance_per_fOhm_m2": 0.0776, "percent_of_channels_reflected": 70.7, "specific_resistance_by_spin_fOhm_m2": {"up": 58.3, "down": 58.2}, "program's_estimate_of_the_k_sum's_error_in_the_conductance_percent": 1.0}}, "range_across_methods_as_percent_of_their_mean": 49.9, "what_it_adds_to_a_via_of_10_by_10_nm_in_r²SCAN_ohm": 499, "spin": "r²SCAN's resistance is with spin, and with moments of up to 0.9 μB at or near the film. Without spin the same structure has 38.8 fΩ m² (22% less), though that slab has about 15 Å of each crystal, k-points that span 57 Å and Fermi–Dirac occupations at 300 K. PBEsol and LDA lost those moments, which may be an artefact of r²SCAN, so the value without spin is the one to compare across methods.", "r²SCAN_without_spin": {"specific_resistance_fOhm_m2": 38.8, "conductance_per_fOhm_m2": 0.0185, "perfect_crystal's_ballistic_conductance_per_fOhm_m2": 0.0654, "percent_of_channels_reflected": 71.7, "change_in_the_resistance_on_every_other_k_point_percent": -4.1, "doubts": ["Some of these results are doubtful; see the notes after them."], "notes_on_the_results": {"doubts": ["In r²SCAN: a crystal has few channels. "]}}}, "adhesion": {"lower CoSi | Ru": {"work_of_adhesion_J_m2": {"r²SCAN": 3.58, "PBEsol": 4.01, "RPBE": 3.05}, "work_functions_of_the_parted_faces_in_r²SCAN_eV": {"lower half": 4.6, "upper half": 4.96}}, "Ru | upper CoSi": {"work_of_adhesion_J_m2": {"r²SCAN": 3.61, "PBEsol": 4.03, "RPBE": 3.08}, "work_functions_of_the_parted_faces_in_r²SCAN_eV": {"lower half": 4.96, "upper half": 4.62}}}, "other_low_forms": [{"r²SCAN_energy_over_the_given_form_J_m2": 0.014, "doubts": ["Some of these results are doubtful; see the notes after them."], "notes_on_the_results": {"doubts": ["In r²SCAN: a crystal has few channels. "]}}], "with_copper_for_comparison": {"Cu(111) | 4 atomic planes of Ru(0001) | Cu(111)": {"specific_resistance_fOhm_m2": {"r²SCAN": 1.09, "PBEsol": 1.11, "LAK": 1.06}, "work_of_adhesion_J_m2": {"r²SCAN": 3.29, "PBEsol": 3.53, "RPBE": 2.54}}}, "bonds_and_charges_in_r²SCAN": {"lower CoSi | Ru": {"spacing_of_the_two_first_layers_A": 2.01, "their_ranges_of_heights_A": [0.16, 0.48], "pairs_of_the_two_materials": {"Si-Ru": {"shortest_A": 2.29, "within_3.07_A": {"per_nm2": 21.9, "mean_A": 2.6}}, "Co-Ru": {"shortest_A": 2.32, "within_3.3_A": {"per_nm2": 26.1, "mean_A": 2.8}}}, "atoms_at_the_interface": {"lower CoSi": {"Co": {"atoms": 5, "mean_bader_charge_e": -0.56, "mean_hirshfeld_moment_muB": 0.06}, "Si": {"atoms": 5, "mean_bader_charge_e": 0.62, "mean_hirshfeld_moment_muB": -0.01}}, "Ru": {"Ru": {"atoms": 15, "mean_bader_charge_e": -0.12, "mean_hirshfeld_moment_muB": 0.02}}}}, "Ru | upper CoSi": {"spacing_of_the_two_first_layers_A": 2.0, "their_ranges_of_heights_A": [0.55, 0.15], "pairs_of_the_two_materials": {"Ru-Si": {"shortest_A": 2.3, "within_3.07_A": {"per_nm2": 23.0, "mean_A": 2.61}}, "Ru-Co": {"shortest_A": 2.32, "within_3.3_A": {"per_nm2": 27.2, "mean_A": 2.81}}}, "atoms_at_the_interface": {"Ru": {"Ru": {"atoms": 15, "mean_bader_charge_e": -0.13, "mean_hirshfeld_moment_muB": 0.01}}, "upper CoSi": {"Co": {"atoms": 5, "mean_bader_charge_e": -0.56, "mean_hirshfeld_moment_muB": 0.07}, "Si": {"atoms": 5, "mean_bader_charge_e": 0.61, "mean_hirshfeld_moment_muB": -0.01}}}}, "the leads' deeper relaxed planes": {"lower CoSi": {"Co": {"atoms": 20, "mean_bader_charge_e": -0.5, "mean_hirshfeld_moment_muB": -0.02}, "Si": {"atoms": 20, "mean_bader_charge_e": 0.53, "mean_hirshfeld_moment_muB": 0.0}}, "upper CoSi": {"Co": {"atoms": 20, "mean_bader_charge_e": -0.5, "mean_hirshfeld_moment_muB": 0.12}, "Si": {"atoms": 20, "mean_bader_charge_e": 0.53, "mean_hirshfeld_moment_muB": -0.01}}}, "net_bader_charge_e_per_nm2": {"lower CoSi": 1.6, "Ru": -3.2, "upper CoSi": 1.6}}, "notes": ["In r²SCAN, PBEsol and LDA: a crystal has few channels. ", "In PBEsol and LDA: some or all of the moments that the run started with faded.", "The largest moment between the leads is 0.9 μB in r²SCAN, 0.0 μB in PBEsol and 0.0 μB in LDA.", "r²SCAN found moments of up to 1.1 μB in the stack, 1.1 μB in the lower half of cut 1, 1.1 μB in the upper half of cut 1, 1.1 μB in the lower half of cut 2 and 1.1 μB in the upper half of cut 2, counting the slab's far faces.", "RPBE found moments of up to 0.6 μB in the stack, 0.6 μB in the lower half of cut 1, 0.6 μB in the upper half of cut 1, 0.6 μB in the lower half of cut 2 and 0.6 μB in the upper half of cut 2, counting the slab's far faces."], "structure": {"about": "The relaxed slab. Its first 40 atoms and its next 40 are perfect crystal, which the lower and the upper lead continue.", "cell_A": [[9.7831, 0.0, 0.0], [-0.125, 9.7807, 0.0], [0.0, 0.0, 43.0]], "atoms_A": [["Co", 3.746, 0.571, 9.61], ["Co", 5.653, 4.484, 9.61], ["Co", 7.559, 8.396, 9.61], ["Co", 9.591, 2.527, 9.61], ["Co", 1.714, 6.44, 9.61], ["Si", 1.907, 8.822, 9.561], ["Si", 3.939, 2.953, 9.561], ["Si", 5.845, 6.865, 9.561], ["Si", 7.877, 0.997, 9.561], ["Si", 0.001, 4.909, 9.561], ["Si", 1.754, 1.61, 8.741], ["Si", 3.661, 5.522, 8.741], ["Si", 5.567, 9.434, 8.741], ["Si", 7.599, 3.566, 8.741], ["Si", 9.505, 7.478, 8.741], ["Co", 0.001, -0.001, 8.694], ["Co", 1.908, 3.911, 8.694], ["Co", 3.814, 7.824, 8.694], ["Co", 5.846, 1.955, 8.694], ["Co", 7.752, 5.867, 8.694], ["Co", 2.24, 9.618, 7.416], ["Co", 4.272, 3.749, 7.416], ["Co", 6.179, 7.661, 7.416], ["Co", 8.21, 1.793, 7.416], ["Co", 0.334, 5.705, 7.416], ["Si", 4.079, 1.367, 7.367], ["Si", 5.986, 5.28, 7.367], ["Si", 7.892, 9.192, 7.367], ["Si", 0.141, 3.324, 7.367], ["Si", 2.048, 7.236, 7.367], ["Si", 0.419, 0.754, 6.546], ["Si", 2.326, 4.667, 6.546], ["Si", 4.232, 8.579, 6.546], ["Si", 6.264, 2.711, 6.546], ["Si", 8.171, 6.623, 6.546], ["Co", 2.172, 2.365, 6.5], ["Co", 4.079, 6.278, 6.5], ["Co", 6.111, 0.409, 6.5], ["Co", 8.017, 4.321, 6.5], ["Co", 0.141, 8.234, 6.5], ["Co", 7.335, 2.558, 32.997], ["Co", 5.303, 8.426, 32.997], ["Co", 3.397, 4.514, 32.997], ["Co", 1.49, 0.601, 32.997], ["Co", 9.242, 6.47, 32.997], ["Si", 9.088, 4.168, 33.043], ["Si", 7.182, 0.256, 33.043], ["Si", 5.15, 6.125, 33.043], ["Si", 3.243, 2.212, 33.043], ["Si", 1.212, 8.081, 33.043], ["Si", 5.428, 3.556, 33.863], ["Si", 3.397, 9.424, 33.863], ["Si", 1.49, 5.512, 33.863], ["Si", 9.366, 1.599, 33.863], ["Si", 7.335, 7.468, 33.863], ["Co", 7.142, 5.086, 33.913], ["Co", 5.235, 1.174, 33.913], ["Co", 3.204, 7.042, 33.913], ["Co", 1.297, 3.13, 33.913], ["Co", 9.049, 8.998, 33.913], ["Co", 9.506, 4.924, 35.191], ["Co", 7.6, 1.012, 35.191], ["Co", 5.568, 6.88, 35.191], ["Co", 3.662, 2.968, 35.191], ["Co", 1.63, 8.836, 35.191], ["Si", 7.753, 3.313, 35.237], ["Si", 5.722, 9.181, 35.237], ["Si", 3.815, 5.269, 35.237], ["Si", 1.909, 1.357, 35.237], ["Si", 9.66, 7.225, 35.237], ["Si", 7.475, 5.882, 36.058], ["Si", 5.569, 1.97, 36.058], ["Si", 3.537, 7.838, 36.058], ["Si", 1.63, 3.926, 36.058], ["Si", 9.507, 0.014, 36.058], ["Co", 5.761, 4.352, 36.107], ["Co", 3.855, 0.439, 36.107], ["Co", 1.823, 6.308, 36.107], ["Co", 9.7, 2.395, 36.107], ["Co", 7.668, 8.264, 36.107], ["Co", 2.275, 9.716, 16.114], ["Co", 4.309, 3.826, 16.048], ["Co", 6.019, 7.745, 16.04], ["Co", 8.27, 1.705, 16.1], ["Co", 0.344, 5.717, 16.138], ["Si", 4.217, 1.509, 16.137], ["Si", 6.008, 5.378, 16.142], ["Si", 7.712, 9.214, 16.119], ["Si", 0.203, 3.331, 16.133], ["Si", 2.105, 7.387, 16.198], ["Si", 0.436, 0.777, 15.471], ["Si", 2.322, 4.767, 15.757], ["Si", 4.161, 8.679, 15.373], ["Si", 6.319, 2.777, 15.69], ["Si", 8.097, 6.686, 15.831], ["Co", 2.182, 2.464, 15.291], ["Co", 4.037, 6.349, 15.265], ["Co", 6.088, 0.524, 15.178], ["Co", 8.011, 4.379, 15.335], ["Co", 0.118, 8.26, 15.4], ["Co", 3.767, 0.614, 13.972], ["Co", 5.706, 4.468, 14.008], ["Co", 7.564, 8.351, 14.017], ["Co", 9.601, 2.527, 14.01], ["Co", 1.722, 6.438, 14.058], ["Si", 1.885, 8.851, 13.978], ["Si", 3.952, 2.974, 13.962], ["Si", 5.837, 6.848, 13.933], ["Si", 7.886, 0.979, 13.925], ["Si", 0.0, 4.918, 14.002], ["Si", 1.76, 1.62, 13.171], ["Si", 3.64, 5.515, 13.176], ["Si", 5.559, 9.434, 13.117], ["Si", 7.613, 3.562, 13.168], ["Si", 9.501, 7.469, 13.215], ["Co", -0.124, 9.763, 13.109], ["Co", 1.868, 3.928, 13.085], ["Co", 3.769, 7.823, 13.091], ["Co", 5.822, 1.974, 13.037], ["Co", 7.736, 5.855, 13.092], ["Co", 2.237, 9.629, 11.818], ["Co", 4.285, 3.773, 11.829], ["Co", 6.181, 7.661, 11.814], ["Co", 8.211, 1.797, 11.81], ["Co", 0.344, 5.72, 11.852], ["Si", 4.074, 1.373, 11.742], ["Si", 5.999, 5.279, 11.755], ["Si", 7.903, 9.183, 11.771], ["Si", 0.14, 3.323, 11.761], ["Si", 2.04, 7.241, 11.766], ["Si", 0.422, 0.752, 10.95], ["Si", 2.327, 4.673, 10.951], ["Si", 4.229, 8.577, 10.942], ["Si", 6.282, 2.717, 10.929], ["Si", 8.182, 6.625, 10.955], ["Co", 2.176, 2.373, 10.899], ["Co", 4.08, 6.271, 10.905], ["Co", 6.124, 0.403, 10.897], ["Co", 8.033, 4.327, 10.898], ["Co", 0.142, 8.225, 10.905], ["Ru", 2.028, 6.115, 18.153], ["Ru", 4.649, 5.505, 18.111], ["Ru", 7.338, 4.913, 18.147], ["Ru", 0.106, 4.292, 18.273], ["Ru", 2.814, 3.573, 18.087], ["Ru", 5.375, 2.951, 18.16], ["Ru", 7.982, 2.399, 18.293], ["Ru", 0.819, 1.635, 17.814], ["Ru", 3.406, 0.951, 18.241], ["Ru", 6.055, 0.347, 17.899], ["Ru", 8.639, 9.504, 18.192], ["Ru", 1.36, 8.808, 18.18], ["Ru", 4.026, 8.167, 17.891], ["Ru", 6.71, 7.54, 18.246], ["Ru", 9.225, 6.871, 18.177], ["Ru", 0.57, 5.798, 20.3], ["Ru", 3.198, 5.078, 20.233], ["Ru", 5.821, 4.461, 20.231], ["Ru", 8.426, 3.847, 20.351], ["Ru", 1.262, 3.118, 20.243], ["Ru", 3.892, 2.498, 20.242], ["Ru", 6.489, 1.829, 20.256], ["Ru", 9.132, 1.243, 20.258], ["Ru", 1.886, 0.535, 20.273], ["Ru", 4.478, 9.629, 20.161], ["Ru", 7.069, 9.055, 20.253], ["Ru", 9.653, 8.365, 20.302], ["Ru", 2.543, 7.706, 20.184], ["Ru", 5.132, 7.065, 20.212], ["Ru", 7.753, 6.414, 20.31], ["Ru", 2.119, 6.202, 22.302], ["Ru", 4.713, 5.516, 22.35], ["Ru", 7.3, 4.941, 22.449], ["Ru", 0.241, 4.255, 22.337], ["Ru", 2.762, 3.54, 22.345], ["Ru", 5.403, 2.954, 22.366], ["Ru", 8.0, 2.281, 22.37], ["Ru", 0.845, 1.676, 22.354], ["Ru", 3.47, 0.935, 22.261], ["Ru", 6.076, 0.326, 22.387], ["Ru", 8.574, 9.484, 22.387], ["Ru", 1.419, 8.768, 22.31], ["Ru", 4.026, 8.161, 22.308], ["Ru", 6.64, 7.505, 22.406], ["Ru", 9.235, 6.863, 22.429], ["Ru", 0.653, 5.781, 24.426], ["Ru", 3.157, 5.07, 24.39], ["Ru", 5.843, 4.423, 24.693], ["Ru", 8.517, 3.844, 24.364], ["Ru", 1.299, 3.168, 24.868], ["Ru", 3.902, 2.394, 24.331], ["Ru", 6.521, 1.847, 24.45], ["Ru", 9.104, 1.218, 24.516], ["Ru", 1.986, 0.519, 24.319], ["Ru", 4.423, 9.651, 24.486], ["Ru", 7.123, 9.074, 24.53], ["Ru", -0.034, 8.449, 24.482], ["Ru", 2.542, 7.702, 24.432], ["Ru", 5.058, 7.019, 24.369], ["Ru", 7.758, 6.403, 24.696], ["Co", 9.467, 4.859, 26.489], ["Co", 7.585, 1.011, 26.568], ["Co", 5.771, 6.896, 26.578], ["Co", 3.682, 3.147, 26.51], ["Co", 1.688, 8.88, 26.464], ["Si", 7.643, 3.315, 26.44], ["Si", 5.77, 9.274, 26.489], ["Si", 4.037, 5.427, 26.49], ["Si", 1.978, 1.473, 26.458], ["Si", -0.096, 7.165, 26.431], ["Si", 7.566, 5.812, 27.215], ["Si", 5.572, 2.012, 27.017], ["Si", 3.692, 7.906, 26.775], ["Si", 1.659, 4.018, 27.148], ["Si", 9.567, 0.001, 26.827], ["Co", 5.813, 4.356, 27.435], ["Co", 3.9, 0.482, 27.303], ["Co", 1.961, 6.382, 27.239], ["Co", 9.7, 2.415, 27.296], ["Co", 7.776, 8.272, 27.322], ["Co", 7.307, 2.532, 28.619], ["Co", 5.28, 8.442, 28.598], ["Co", 3.379, 4.573, 28.612], ["Co", 1.469, 0.623, 28.531], ["Co", 9.268, 6.48, 28.61], ["Si", 9.088, 4.15, 28.655], ["Si", 7.192, 0.217, 28.659], ["Si", 5.168, 6.151, 28.689], ["Si", 3.26, 2.245, 28.613], ["Si", 1.233, 8.089, 28.593], ["Si", 5.434, 3.541, 29.493], ["Si", 3.385, 9.412, 29.411], ["Si", 1.491, 5.553, 29.429], ["Si", 9.372, 1.57, 29.423], ["Si", 7.344, 7.463, 29.436], ["Co", 7.168, 5.058, 29.543], ["Co", 5.242, 1.152, 29.524], ["Co", 3.22, 7.031, 29.537], ["Co", 1.318, 3.115, 29.487], ["Co", 9.083, 8.965, 29.514], ["Co", 9.524, 4.928, 30.783], ["Co", 7.601, 1.016, 30.779], ["Co", 5.58, 6.896, 30.804], ["Co", 3.652, 2.974, 30.773], ["Co", 1.638, 8.852, 30.769], ["Si", 7.764, 3.308, 30.854], ["Si", 5.715, 9.18, 30.844], ["Si", 3.815, 5.282, 30.861], ["Si", 1.901, 1.354, 30.82], ["Si", 9.669, 7.229, 30.849], ["Si", 7.479, 5.887, 31.667], ["Si", 5.566, 1.97, 31.662], ["Si", 3.532, 7.851, 31.661], ["Si", 1.627, 3.931, 31.653], ["Si", 9.509, 0.012, 31.654], ["Co", 5.757, 4.346, 31.717], ["Co", 3.843, 0.453, 31.698], ["Co", 1.82, 6.314, 31.715], ["Co", 9.703, 2.391, 31.699], ["Co", 7.663, 8.268, 31.704]]}, "run_times": ["r²SCAN relaxation of a bulk crystal, in our DFT code, 2 runs (2 to 8 atoms): 8 to 12 s each on 8 vCPUs (AMD EPYC).", "r²SCAN relaxation of the bulk crystals on their common plane lattice, in our DFT code (8 atoms): 178 s on 16 vCPUs (AMD EPYC).", "search for the stack's forms with the learned potentials PET-MAD-XS and PET-MAD, 2 runs (260 atoms): 1,911 to 2,146 s each on 16 vCPUs (AMD EPYC, Intel Xeon).", "r²SCAN relaxation of the stack, in our DFT code, 7 runs (258 to 260 atoms): 68 to 221 s each on one H200.", "r²SCAN single point of a strained bulk crystal, in our DFT code (8 atoms): 119 s on 16 vCPUs (AMD EPYC).", "r²SCAN single point, in our DFT code, 8 runs (100 to 260 atoms): 181 to 1,489 s each on one H200.", "r²SCAN relaxation of one of the parted halves, in our DFT code (100 atoms): 287 s on 16 vCPUs (Intel Xeon).", "r²SCAN single point, in our DFT code, in which at least one calculation stopped for want of memory: 1,294 s on 16 vCPUs (Intel Xeon).", "r²SCAN single point, in our DFT code, 3 runs (100 to 160 atoms): 320 to 739 s each on one H100.", "r²SCAN relaxation of one of the parted halves, in our DFT code, 3 runs (100 to 160 atoms): 30 to 69 s each on one H100.", "r²SCAN single point, in our DFT code (100 atoms): 3,963 s on 32 vCPUs (AMD EPYC).", "PBEsol relaxation of a bulk crystal, in our DFT code (8 atoms): 13 s on 16 vCPUs (AMD EPYC).", "PBEsol single point, in our DFT code (100 atoms): 522 s on 32 vCPUs (Intel Xeon).", "RPBE relaxation of a bulk crystal, in our DFT code (8 atoms): 17 s on 16 vCPUs (AMD EPYC).", "RPBE single point, in our DFT code (100 atoms): 750 s on 32 vCPUs (AMD EPYC).", "PBEsol single point, in our DFT code (160 atoms): 62 s on one H100.", "RPBE single point, in our DFT code (160 atoms): 147 s on one H100.", "PBEsol single point, in our DFT code, 3 runs (100 to 260 atoms): 28 to 85 s each on one H200.", "RPBE single point, in our DFT code, 3 runs (100 to 260 atoms): 45 to 143 s each on one H200.", "r²SCAN relaxation of one of the parted halves, in our DFT code, 4 runs (100 to 160 atoms): 11 to 52 s each on one H200.", "r²SCAN transmission in our DFT code, 4 runs (480 atoms): 513 to 5,767 s each on one H100.", "PBEsol transmission in our DFT code, 2 runs (480 atoms): 544 to 4,257 s each on one H100.", "LDA transmission in our DFT code, 2 runs (480 atoms): 719 to 5,762 s each on one H100."]}